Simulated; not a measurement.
{"formula": "Sc6IrSn2", "space_group": "P-62m", "property": "optical response and colour of a metal", "method": {"name": "r²SCAN", "program": "dft", "known_error": "In our tests on 21 metals, its reflectance near 633 nm missed the measured one by 4 percentage points in the median, but by 19 to 28 in copper, TiN and AuAl₂, and in an earlier test by 38 in VN."}, "notes": ["The spectrum is that of independent particles, without local fields or spin–orbit coupling. The free electrons' damping isn't calculated, but taken as 0.1 eV. The transitions between bands are smeared by 0.1 eV, and their lifetimes, which would smooth peaks and dips, are left out.", "A reflectance is a flat surface's at normal incidence, and the colour is that of its mirror reflection in daylight. They and ε are means over polarisations. The film is free-standing and has that mean ε, and the sunlight is AM1.5G. The sphere is far smaller than the wavelength, and a value for a range is a mean over photon energy. The dip is the lowest clear local minimum from 390 to 750 nm, and its place is only rough.", "These are the figures of the magnetic order that is given, and can change much with that order. The plasma energy and colour can be far off if the moments are false.", "The lowest plasmon is taken as the first energy at which ε₁ rises through zero with an ε₂ under 2, or under 5 if that zero is sharp. The strongest peak of energy loss can lie far higher. Over 8 eV ε₁ often grazes zero, so the plasmon can be many eV wide, and another zero could have counted. Its energy hasn't been tested against measurement."], "caution": "The crystal's structure or ground state is in some doubt; see the notes after the results.", "values": {"unscreened_plasma_energy_of_free_electrons_eV": 2.4, "least_unscreened_plasma_energy_over_polarisations_eV": 1.61, "polarisation_of_plasmon_and_onset": "along c", "lowest_plasmon_eV": 14.05, "interband_onset_eV": null, "reflectance_percent": {"450 nm": 39, "550 nm": 41, "633 nm": 39, "650 nm": 40}, "permittivity_at_633_nm": {"ε1": 3.6, "ε2": 11}, "dip_in_reflectance": {"wavelength_nm": 430, "reflectance_percent": 38}, "interband_ε2": {"0.5 eV": 51, "0.75 eV": 36, "1 eV": 30, "1.25 eV": 22, "1.5 eV": 16, "2 eV": 11, "3 eV": 12, "5 eV": 8.0}, "colour_CIELAB": {"L*": 70, "a*": -2, "b*": 1, "C*": 2}, "sunlight_absorbed_by_an_opaque_piece_percent": 51, "daylight_through_a_10_nm_film_percent": 35, "width_of_hyperbolic_range_eV": 0.0, "absorption_of_a_small_sphere_in_water_um2_per_um3": {"400 to 700 nm": 16, "700 to 1350 nm": 7.7}, "mean_interband_ε2_from_800_to_2500_nm": 30}, "structure": {"cell": {"a": 7.821, "c": 3.836}, "sites": [["Sc", "3f", 0.392, 0, 0], ["Sc", "3g", 0.7588, 0, 0.5], ["Ir", "1a", 0, 0, 0], ["Sn", "2d", "1/3", "2/3", 0.5]], "relaxed_in": "r²SCAN", "starting_structure": "a calculated one from the Alexandria database"}, "ground_state": {"method": "r²SCAN", "program": "dft", "energy_above_hull_meV_per_atom": 37, "magnetic_order": "ferromagnetic"}, "notes_on_the_results": {"notes": ["The free electrons' plasma energy is 2.40 eV (1.6 across c and 3.5 along c). The plasmon is given for light polarised along c, where the crystal conducts best. That polarisation's ε₁ first rises through zero at 1.72 eV, but with an ε₂ of 10 that is too damped to count as a plasmon. The lowest zero that is sharp, or has little loss, is the plasmon at 14.05 eV.", "For light polarised along c, the ε₂ of the transitions between bands is already over 1 at 0.3 eV, the lowest energy that is looked at, so no onset is given. A clear window, in which it stays under 1 just above the plasmon, is looked for only where the plasmon lies under 5 eV.", "The absorption of a small sphere of it in water has no strong, clear peak between 0.5 and 5 eV, but rises to 55 μm² per μm³ by 5 eV. The sphere's plasmon needs ε₁ near −3.5 and a small ε₂.", "From 0.3 eV, the lowest energy that is looked at, to 1.38 eV, ε₁ is negative for one polarisation and positive for another, and that is the widest of several such stretches. But to count as hyperbolic it has to be larger in size than ε₂ in both, and no such range is 0.05 eV wide. Within that stretch it comes nearest at 0.50 eV, where ε is 21 + 47i across c and −45 + 71i along c.", "The remaining notes are on the crystal's structure and ground state.", "DFT often gives a metal weak moments that the real one lacks, so this one's may not be real."]}, "run_times": {"this_property": ["r²SCAN single point with independent-particle optics (9 atoms, 624 k-points, 151 bands, k·p interpolation between the k-points, spin-polarised): 4.0 min on 4 vCPUs (AMD EPYC)."]}}